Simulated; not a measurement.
{"formula": "LaGd2Mg3CdIn2", "space_group": "Amm2", "property": "Mössbauer parameters", "of": {"nucleus": "155Gd"}, "method": {"name": "r²SCAN", "program": "dft", "known_error": "In our tests its isomer shifts missed 17 measured ones by 0.02 mm/s on average, of a range of 0.7."}, "notes": ["The parameters are for atoms at rest. Velocities are for the γ ray of 86.5 keV. The coupling is eQVzz, for the ground level's tabulated quadrupole moment Q of +1270 mb (Stone, IAEA, INDC(NDS)-0833, 2021).", "The isomer shift is against a source in SmPd₃, from the density at the nucleus by a straight line that is fitted to the measured shifts of 17 sites. Thirteen of those sites are in closely related silicides, and none is in an oxide. In our tests on three metals, Vzz was 0.4 to 1.6 times the measured one.", "Spin–orbit coupling is left out, which can move the gradients at and beside Gd and In. In our tests it moved some heavy elements' by next to nothing, and Bi's in Bi₂Se₃ by over half.", "The gradients are those of the magnetic state, whose order, uneven filling of the orbitals or slight distortion can give a site a gradient or an asymmetry that the structure's symmetry forbids.", "The remaining notes are on the crystal's structure and ground state.", "r²SCAN can choose the wrong magnetic order in a metal."], "structure": {"cell": {"a": 4.733, "b": 13.386, "c": 7.588}, "sites": [["La", "2a", 0, 0, 0], ["Gd", "4d", 0, 0.2123, 0.3661], ["Mg", "2b", 0.5, 0, 0.3358], ["Mg", "4e", 0.5, 0.1199, 0.6937], ["Cd", "2a", 0, 0, 0.5639], ["In", "4e", 0.5, 0.1705, 0.0782]], "relaxed_in": "r²SCAN", "starting_structure": "a calculated one from the Open Quantum Materials Database"}, "values": {"sites": {"Gd": {"isomer_shift_mm_per_s": 0.41, "quadrupole_coupling_mm_per_s": -4.79, "Vzz_1e21_V_per_m2": -10.9, "asymmetry": 0.73, "Vzz_axis": "at 88° to its shortest bond (to Cd)"}}}, "ground_state": {"method": "r²SCAN", "program": "dft", "energy_above_hull_meV_per_atom": 0, "magnetic_order": "antiferromagnetic"}, "notes_on_the_results": {"notes": ["No hyperfine field is given, since in our tests at Eu and Gd its contact part was 3 to 8 times the whole measured field."]}, "run_times": {"this_property": ["r²SCAN single point with electric field gradients, 2 runs (18 atoms, spin-polarised): 85 s (192 k-points) and 2.5 min (392 k-points) on 16 vCPUs (Intel Xeon)."]}}